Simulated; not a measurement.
{"property": "adsorption energy", "adsorbate": "EtOH", "adsorbate_name": "ethanol", "adsorbate_formula": "C2H6O", "surface": "Cu(100), with half a layer of Cl in fourfold hollows (c(2×2))", "definition": "The energy of the slab with one adsorbate, less those of the relaxed clean slab and the free adsorbate, so that a negative one means binding. It has no zero-point, thermal or spin–orbit term.", "method": "Plane-wave PAW DFT, with a dipole correction and Gaussian smearing of 0.2 eV, extrapolated to none. r²SCAN+rVV10 relaxed the slabs at a cutoff of 570 eV with a shifted 2×2 mesh, and their energies are single points with a shifted 4×4 mesh. rev-vdW-DF2 and vdW-DF2 each relaxed the lowest structure and its references again, with no search of its own (so a looser form may be lower in it) and with the slab scaled to its own lattice, at 510 eV (570 for vdW-DF2). The free adsorbate is in a box, at Γ with 0.01 eV of smearing, relaxed from a conformer that the learned potential OrbMol chose. The DFT code's cutoffs are the middle of a smooth edge, and its single points have its search for lower electronic states. The slab's runs have no spin.", "slab": "The slab was cut from the bulk crystal, with 4 atomic layers. The lowest 2 are held at the bulk's places. Its cell has 64 Cu and 8 Cl, and one adsorbate on one side, which is 0.99 per nm².", "search": "The learned potential PET-MAD with D3 and another learned potential proposed poses from 240 starts and 48 further moves. DFT took a few steps in 10 trials, and went on to relax 4. The search was for the whole molecule, and didn't look for its reactions, whose products may lie much lower. Starts were put in contact, so a barrier may lie between the gas and a structure here.", "known_errors": "This sort of face wasn't checked against measurements. On others r²SCAN+rVV10 mostly bound small adsorbates too strongly, with mean errors of 23% for atoms, radicals and CO on bare metals, 31% for other molecules there and 41% on bare conducting compounds. Against the RPA on its own structures, on Cu, Ru, Mo and TiN, r²SCAN+rVV10 bound molecules more strongly by 0.42 eV on average (44%, in 38 cases), and atoms and radicals by 0.45 eV (12%, in 17). rev-vdW-DF2 did so by 21% and 13%. In 70 random cases, two searches that were at least as thorough as this one differed by over 0.05 eV in five (by up to 1.2 eV, or about 50%), and in a sixth only one of them found a minimum with the molecule whole. So a lower structure is missed in a few per cent or more. In 25 cases, 1.3 to 2 times the area moved the energy by 0.02 eV on average (1%), and 0.19 at most. On ten metallic faces two more held layers moved CO's and O's energies by 0.06 eV on average (2%), and by 0.13 at most.", "adsorption_energy_eV": {"r²SCAN+rVV10": -0.29, "rev-vdW-DF2": -0.25, "vdW-DF2": -0.29}, "agreement": "The 3 functionals agree on the sign. They span 0.04 eV, or 14% of r²SCAN+rVV10's value.", "in_r²SCAN+rVV10": {"geometry": {"about": "A bond here is a distance within 0.4 Å of the sum of two covalent radii, or 0.3 Å with H.", "binding": "No atom of it is within bonding distance of the surface, and it has no ordinary hydrogen bond.", "pair_that_comes_nearest_to_a_bond_ang": {"adsorbate H to surface Cl": 2.71}, "height_of_its_lowest_O_over_the_outermost_Cl_ang": 2.16, "largest_move_in_the_slab_but_for_H_ang": {"Cl": 0.04}, "shortest_distance_to_its_periodic_images_ang": 7.3}, "parts_of_the_energy_eV": {"straining_the_slab": 0.01, "straining_the_adsorbate": 0.0, "joining_the_two_in_those_shapes": -0.3}, "rVV10's_term_within_the_whole_eV": -0.19, "bader_charges_e": {"net_on_the_adsorbate's_atoms": 0.0}, "dipole_of_the_free_adsorbate_debye": 1.54, "work_function_clean_and_covered_eV": [5.36, 5.08], "structure": {"about": "In Å, from the slab's nearest atom, with z along the outward normal.", "cell_ang": [[10.07, 0.0, 0.0], [0.0, 10.07, 0.0], [0.0, 0.0, 28.0]], "adsorbate": ["C -4.07 1.57 3.20", "C -2.67 1.01 3.11", "O -2.68 -0.04 2.13", "H -4.78 0.78 3.46", "H -4.38 2.00 2.25", "H -4.12 2.34 3.97", "H -1.97 1.80 2.82", "H -2.36 0.61 4.08", "H -1.78 -0.35 2.02"], "nearest_atoms_of_the_slab": ["Cl 0.00 0.00 0.00", "Cl -2.52 2.53 -0.04", "Cl -2.52 -2.52 -0.02", "Cl -5.07 0.00 -0.05", "Cu -1.27 -1.26 -1.67", "Cl -5.04 5.03 -0.02", "Cl -7.56 2.52 -0.01", "Cu -3.78 1.26 -1.67", "Cu -1.26 1.26 -1.67", "Cu -3.78 -1.26 -1.67"]}}, "as_the_other_functionals_relaxed_it": {"rev-vdW-DF2": {"lattice_longer_by_percent": 1.3, "distance_from_its_H_to_Cl_ang": 2.74}, "vdW-DF2": {"lattice_longer_by_percent": 5.4, "distance_from_its_H_to_Cl_ang": 2.75}}, "orbital_levels_from_the_vacuum_eV": {"about": "An empty level within 1.2 eV of the vacuum is left out.", "r²SCAN+rVV10": {"free_adsorbate": {"highest_filled": -6.51}}}, "runs_below": "They are those on the slab with its adsorbate, and any that ran out of memory. The references' had like inputs, and are left out with their warnings. The first steps were stopped after six on purpose, which the DFT code can call a failure.", "run_times": ["relaxations with a learned potential, and not DFT (81 atoms): 48 s on one shared H100.", "search for poses with the learned potential PET-MAD-S 1.6.0 and D3 (81 atoms): 1,375 s on 16 vCPUs (AMD EPYC).", "r²SCAN+rVV10 first steps from several poses in the DFT code, 3 runs (81 atoms): 517 to 1,287 s each on 8 vCPUs (AMD EPYC).", "r²SCAN+rVV10 relaxation, 3 runs (81 atoms): 109 to 1,132 s each on 8 vCPUs (AMD EPYC, Intel Xeon).", "r²SCAN+rVV10 single point, 3 runs (81 atoms): 249 to 511 s each on 16 vCPUs (AMD EPYC, Intel Xeon).", "rev-vdW-DF2 relaxation (81 atoms): 1,722 s on 8 vCPUs (Intel Xeon).", "rev-vdW-DF2 single point (81 atoms): 90 s on 16 vCPUs (AMD EPYC).", "vdW-DF2 relaxation (81 atoms): 633 s on 8 vCPUs (AMD EPYC).", "vdW-DF2 single point (81 atoms): 234 s on 16 vCPUs (Intel Xeon)."]}